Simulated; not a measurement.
{"formula": "Sr2Au3Sn", "space_group": "Pmm2", "property": "Bader charges", "method": {"name": "r²SCAN, with Bader's analysis of the density", "program": "our DFT code", "known_error": "In our tests on over 100 crystals, our DFT code's and VASP's mean charges of an element differed by 0.01 e in the median, and by about 0.3 e at most, in perchlorates, where our DFT code's match a calculation with all the electrons."}, "notes": ["Sites are numbered by element in the order of the structure's list, and are given only where an element's atoms differ by 0.05 e or more.", "A Bader charge is not an oxidation state: in a salt it's usually smaller, and in an alloy it also counts how the atoms share the space.", "Our own script averages the atoms' charges, and gives any maximum of the density on a bond between two like atoms of a non-metal or metalloid to those atoms.", "Electrons between the atoms, as in an electride, count as an atom's unless the density has a maximum there.", "The values leave out spin–orbit coupling."], "structure": {"cell": {"a": 3.938, "b": 4.837, "c": 8.277}, "sites": [["Sr", "1a", 0, 0, 0], ["Sr", "1b", 0, 0.5, 0.4596], ["Au", "1c", 0.5, 0, 0.3173], ["Au", "1c", 0.5, 0, 0.657], ["Au", "1d", 0.5, 0.5, 0.1394], ["Sn", "1d", 0.5, 0.5, 0.8035]], "relaxed_in": "r²SCAN", "starting_structure": "a calculated one from the Alexandria database"}, "values": {"mean_charges_e": {"Sr": 1.44, "Au": -0.89, "Sn": -0.2}, "charges_of_unlike_sites_e": {"Au1": -0.8, "Au2": -0.94, "Au3": -0.94}, "mean_basin_volumes_Å3": {"Sr": 19.0, "Au": 30.0, "Sn": 29.7}}, "ground_state": {"method": "r²SCAN", "program": "our DFT code", "energy_above_hull_meV_per_atom": 36, "magnetic_order": "none"}, "run_times": {"this_property": ["Our DFT code, r²SCAN single point with Bader charges (6 atoms, 576 k-points): 31 s on 4 vCPUs (AMD EPYC)."]}}